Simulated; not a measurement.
{"formula": "V2Ni3Ru", "space_group": "Cmmm", "property": "electric field gradients and quadrupole couplings", "method": {"name": "r²SCAN", "program": "our DFT code", "known_error": "In our tests on 74 crystals, none a known magnet or with a U, 83 quadrupole couplings lay typically 10% from the measured ones, but small ones can be far off, and in four salts with nearly degenerate d orbitals Fe's Mössbauer splittings were mostly 1.6 to 3 times too large."}, "notes": ["The gradients are for atoms at rest. Vzz is the tensor's principal value of largest size. A coupling is the size of eQVzz/h, for the isotope's tabulated quadrupole moment Q (Stone, IAEA, INDC(NDS)-0833, 2021). A site's number counts its element's sites in the structure's order.", "The gradients are those of the magnetic state, whose order, uneven filling of the orbitals or slight distortion can give a site a gradient or an asymmetry that the structure's symmetry forbids. Where it makes a site's atoms differ, the largest is given. An NQR line leaves out the hyperfine field of that order, which would split it."], "caution": "Some of these results are doubtful; see the notes after them.", "values": {"sites": {"V": {"Vzz_1e21_V_per_m2": 1.11, "asymmetry": 0.87, "Vzz_axis": "along c", "isotope": "51V", "quadrupole_coupling_size_MHz": 1.39, "highest_NQR_line_MHz": 0.274}, "Ni1": {"Vzz_1e21_V_per_m2": 1.88, "asymmetry": 0.92, "isotope": "61Ni", "quadrupole_coupling_size_MHz": 7.37, "highest_NQR_line_MHz": 4.17}, "Ni2": {"Vzz_1e21_V_per_m2": -1.43, "asymmetry": 0.5, "isotope": "61Ni", "quadrupole_coupling_size_MHz": 5.62, "highest_NQR_line_MHz": 2.92}, "Ru": {"Vzz_1e21_V_per_m2": -4.96, "asymmetry": 0.06, "isotope": "101Ru", "quadrupole_coupling_size_MHz": 55.2, "highest_NQR_line_MHz": 16.5}}}, "structure": {"cell": {"a": 3.54, "b": 10.712, "c": 3.721}, "sites": [["V", "4i", 0, 0.3386, 0], ["Ni", "2c", 0.5, 0, 0.5], ["Ni", "4j", 0, 0.1692, 0.5], ["Ru", "2a", 0, 0, 0]], "relaxed_in": "r²SCAN", "starting_structure": "a calculated one from the Alexandria database"}, "ground_state": {"method": "r²SCAN", "program": "our DFT code", "energy_above_hull_meV_per_atom": 77, "magnetic_order": "antiferromagnetic"}, "notes_on_the_results": {"notes": ["By Löwdin's projections, V's d orbitals hold 3.96 electrons, and dxy + dx²−y² − (dxz + dyz)/2 − dz² is +0.18, with z along the axis of Vzz. These counts move charge from anions to cations, so they compare only between sites with like neighbours, and to about 0.03 electron. A positive imbalance makes Vzz more positive, but uneven p orbitals, which aren't counted, often outweigh it.", "The gradient at Ni1 and Ni2 is less sure than the known error says. In our repeats of gradients over 0.3 × 10²¹ V/m² that passed our other checks, our DFT code's and VASP's sizes differed by over a quarter at 17 of 48 sites of Ni and 12 of 44 of Ir, against 4% of all others.", "At Ni1, Ni2 and Ru, a coarser mesh of k-points may change the gradient by up to a quarter, or by 0.04 × 10²¹ V/m² where it is small.", "Where the asymmetry is near 1, Vzz's sign and axis say little.", "The remaining notes are on the crystal's structure and ground state.", "DFT often gives a metal weak moments that the real one lacks, so this one's may not be real."]}, "run_times": {"this_property": ["Our DFT code, r²SCAN single point with electric field gradients, 2 runs (12 atoms, spin-polarised): 39 s (768 k-points) and 48 s (1,296 k-points) on 16 vCPUs (AMD EPYC).", "Our DFT code, r²SCAN single point (12 atoms, 768 k-points, spin-polarised): 48 s on 16 vCPUs (AMD EPYC).", "Together these used 36 vCPU-minutes."]}}